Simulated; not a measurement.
{"formula": "CaPtNpO6", "space_group": "P-31c", "property": "magnetic ordering temperature, exchange couplings and magnons", "method": {"name": "r²SCAN fit to collinear orders' energies, with a classical Monte Carlo", "program": "The DFT code and UppASD 6.0.2", "known_error": "Our tests had too few crystals with such spins to give its error."}, "notes": ["These values belong to the calculated collinear order, which may well not be the real one, and another order would have others.", "The couplings are from the energies of collinear orders, with the relaxed crystal held. 10 runs were made, in cells of up to 36 atoms. The k-meshes have 24 to 48 points.", "The Curie–Weiss temperature is much rougher than an ordering temperature, and can have the wrong sign where couplings compete.", "With the same couplings, quantum spins S would have mean-field and Curie–Weiss temperatures (S + 1)/S times as large as these classical ones.", "The remaining notes are on the crystal's structure and ground state.", "A partly filled 5f shell has several states in r²SCAN, and a calculation can end in one that is up to 0.1 eV per atom above the lowest, with another gap and another ranking of the magnetic orders.", "The ground state's moments on neptunium are the spins alone, without the orbital moments that spin–orbit coupling brings. The real moments on neptunium, and their order, may be quite different, or they may vanish.", "r²SCAN puts the filled 5f levels of neptunium too high and the empty ones too low, so the real gap may be much wider than r²SCAN's, as it was by 1.5 to 2 eV in our tests of three dioxides.", "With spin–orbit coupling a gap in r²SCAN is usually too narrow, so it needn't be nearer the real one than the gap without.", "r²SCAN can choose the wrong magnetic order, or give one to a crystal that really has none."], "caution": "Some of these results are doubtful; see the notes after them.", "structure": {"cell": {"a": 5.283, "c": 10.284}, "sites": [["Ca", "2b", 0, 0, 0], ["Pt", "2c", "1/3", "2/3", 0.25], ["Np", "2d", "2/3", "1/3", 0.25], ["O", "12i", 0.0089, 0.3569, 0.1408]], "relaxed_in": "r²SCAN", "starting_structure": "a calculated one from the Alexandria database"}, "values": {"curie_temperature_K": null}, "ground_state": {"method": "r²SCAN", "program": "dft", "energy_above_hull_meV_per_atom": 33, "magnetic_order": "ferromagnetic", "kind_of_order_is_decided_in_this_method": false}, "notes_on_the_results": {"notes": ["Because of the f moments of Np, none of the figures below is given as a value.", "They are fitted to E = −Σ J e·e over pairs of unit vectors, so a positive J favours parallel spins. There are 3 couplings, out to 8.0 Å, which take in those of longer bonds. The fit misses the energies by 0.00 meV per spin, where those energies span 0.09 meV per spin. The spins are Np 1.0 μB, by the orders' net moments. Spin–orbit coupling is left out, and the functional describes the f moments of Np badly, so what follows may be far from the truth.", "The chief couplings in meV, each with the first atom's number of such neighbours: Np–Np 0.00 (6 at 5.28 Å), +0.02 (6 at 5.98 Å), −0.01 (6 at 7.98 Å).", "All of one atom's couplings add up to: Np +0.08 meV.", "Cooled in UppASD, the model ends in a spiral or canted state, under 0.01 meV per spin below this order. That gain is 6.0% of the cooled state's energy. In that state the Np–Np pairs at 5.98 Å that are parallel in this order have a mean cosine of +0.43, and the Np–Np pairs at 7.98 Å that are parallel in this order have a mean cosine of −0.73.", "In a classical Monte Carlo (UppASD) the cooled state orders at 0.12 K, against 0.31 K in mean field. That state isn't the collinear order that was calculated. In one direction the order has next to no stiffness, so the Monte Carlo's figure depends much on the shape of the sample that was simulated, and isn't given as a value. The Curie–Weiss temperature is +0.29 K for these classical spins.", "The remaining notes are on the crystal's structure and ground state.", "The magnetic order is undecided, since the lowest states are too close to rank with confidence."]}, "run_times": {"this_property": ["r²SCAN single point, 2 runs (18 atoms, 48 k-points, spin-polarised): 57 to 84 s each on 4 vCPUs (Intel Xeon).", "r²SCAN single point, 8 runs (36 atoms, spin-polarised): from 24 s to 81 s (both of those: 24 k-points) on 16 vCPUs (Intel Xeon), summing to 6.2 min.", "UppASD, classical Heisenberg Monte Carlo temperature scan with the model's ground state (2 spins and 18 couplings per cell, supercells of some thousands of spins): 26 s on 16 vCPUs (Intel Xeon).", "Together these used 1.9 vCPU-hours."]}}